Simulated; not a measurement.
{"formula": "HoB2", "space_group": "P6/mmm", "property": "relaxed structure and ground state", "method": {"name": "SCAN", "program": "VASP 6.6.1", "in_general": "The crystal is relaxed with density functional theory in VASP, a plane-wave PAW code, using SCAN, a meta-GGA functional, with spin. DFT starts from a learned potential's guess (PET-MAD or PET-OMat) where that lies near the starting structure, and from the starting structure too where the guess goes far. A few collinear magnetic orders are tried wherever a moment survives, and the relaxation keeps the starting symmetry unless such an order lowers it. All this is at 0 K, for perfectly ordered crystals, without zero-point energy, spin–orbit coupling, a Hubbard U or long-range dispersion forces. VASP gives the energies, forces and stresses, and our own optimiser moves the atoms and the cell, with the stress corrected for the finite cutoff.", "caveats": ["Holding 4f in the core can leave false steps in formation energy against La and Lu, which keep it in the valence. We haven't measured them in SCAN. A frozen 4f shell overstates the lanthanides' contraction. In our r²SCAN tests against measured cells, insulators' volumes were typically 2% too large with Pr or Nd and 1 to 2% too small with Dy to Tm, against 0.5% too large with Y, La or Lu.", "Our PAW files hold the 4f electrons of Ho in the core, as those of a trivalent ion, so its 4f moments and levels are left out unless a method treats that shell by name."]}, "notes": ["Ho is calculated as trivalent, with its 4f electrons held in the core, so their moment and levels are left out.", "Holding 4f in the core can leave false steps in formation energy against La and Lu, which keep it in the valence. We haven't measured them in SCAN. A frozen 4f shell overstates the lanthanides' contraction. In our r²SCAN tests against measured cells, insulators' volumes were typically 2% too large with Pr or Nd and 1 to 2% too small with Dy to Tm, against 0.5% too large with Y, La or Lu."], "structure": {"cell": {"a": 3.263, "c": 3.818}, "sites": [["Ho", "1a", 0, 0, 0], ["B", "2d", "1/3", "2/3", 0.5]], "relaxed_in": "SCAN", "starting_structure": "a measured one from the Crystallography Open Database", "before_relaxation": {"space_group": "P6/mmm", "cell": {"a": 3.281, "c": 3.813}, "sites": [["Ho", "1a", 0, 0, 0], ["B", "2d", "1/3", "2/3", 0.5]]}}, "values": {"volume_Å3_per_atom": 11.73, "density_g_per_cm3": 8.8, "formation_energy_eV_per_atom": -0.644, "band_gap_eV": 0.0, "magnetic_order_without_4f_moments": "none"}, "measured": ["Measured at an unlisted temperature: a = 3.281 Å and c = 3.813 Å (Institute of Physics, Conference Series 37, 255, 1978; COD 1510717). The relaxed volume is 1.0% smaller."], "notes_on_the_results": {"notes": ["Relaxed HoB₂: space group P6/mmm, 3 atoms in the primitive cell, 11.73 Å³ per atom, 8.80 g/cm³", "Neighbours: Ho has 12 B at 2.68 Å and 6 Ho at 3.26 Å. B has 3 B at 1.88 Å and 6 Ho at 2.68 Å.", "Formation energy: −0.644 eV per atom, from hcp Ho (space group P6_3/mmc, with weak ferromagnetic 5d moments in SCAN) and α-rhombohedral B (space group R-3m).", "Magnetism: no moments. No lower state came from starting with parallel spins. Ho's 4f moment is left out, since its 4f electrons are held in the core.", "Band gap (SCAN): none, so it is a metal. The density of states at the Fermi level, averaged over about 0.1 eV, is 0.29 per eV per atom."]}, "run_times": {"this_calculation": ["VASP, SCAN single point, 3 runs (3 atoms, light settings): from 14 s (900 k-points) to 25 s (900 k-points, spin-polarised) on 4 vCPUs, summing to 58 s.", "The learned potential PET-OMat, finite-difference Hessian to precondition DFT's relaxation, 2 runs (3 atoms): 8 to 10 s each on 4 vCPUs.", "VASP, SCAN relaxation, 2 runs (3 atoms, 3 steps): 34 s (648 k-points) and 1.9 min (3,584 k-points) on 4 vCPUs.", "VASP, SCAN single point with band energies (3 atoms, 1,440 k-points, bands at 248 k-points): 47 s on 4 vCPUs (Intel Xeon).", "Together these used 18 vCPU-minutes."]}}